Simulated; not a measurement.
{"formula": "SrSbO2Te", "space_group": "Cmcm", "property": "relaxed structure and formation energy", "method": {"name": "r²SCAN", "program": "dft", "known_error": "On oxides and halides in our tests, it missed measured formation enthalpies by 0.07 eV per atom and volumes by 1% on average. Its competing phases and elements may have used any of our builds. Put on one zero, their energies agreed within 0.13 meV per atom in nine of ten, but about one magnetic run in fifty ended in another state."}, "notes": ["A learned potential took the relaxation's first steps, and DFT finished it. No distortion of lower symmetry was looked for, except any that an order of spins or orbitals brings, so the crystal may be unstable against one.", "The values with spin–orbit coupling rest on a further run, with no atom moved and the spins started along c. All the others leave it out.", "The hull is built from a list of measured and predicted phases of these elements, in the same method. Most of those were relaxed by a learned potential and then loosely by DFT, which in a few left the potential's cell as it was.", "Our list of phases has no other structure of this formula, so none was compared.", "Its gap is called direct or indirect in the zone of the magnetic cell, which is twice as large as the crystal's primitive cell and folds its bands.", "Where the moments lie on non-metals, the gap in r²SCAN can be far narrower than a hybrid functional's.", "With spin–orbit coupling a gap in r²SCAN is usually too narrow, so it needn't be nearer the real one than the gap without.", "r²SCAN can choose the wrong magnetic order, or give one to a crystal that really has none."], "caution": "Some of these results are doubtful; see the notes after them.", "structure": {"cell": {"a": 5.575, "b": 15.137, "c": 5.409}, "sites": [["Sr", "4c", 0, 0.0962, 0.25], ["Sb", "4c", 0, 0.4367, 0.25], ["O", "8e", 0.2727, 0, 0], ["Te", "4c", 0, 0.7508, 0.25]], "relaxed_in": "r²SCAN", "before_relaxation": {"source": "a calculated one from the Alexandria database", "space_group": "Cmcm", "cell": {"a": 5.615, "b": 15.25, "c": 5.444}, "sites": [["Sr", "4c", 0, 0.0958, 0.25], ["Sb", "4c", 0, 0.436, 0.25], ["O", "8e", 0.2713, 0, 0], ["Te", "4c", 0, 0.7512, 0.25]]}}, "values": {"formation_energy_eV_per_atom": -1.758, "energy_above_hull_meV_per_atom": 86, "cohesive_energy_eV_per_atom": 4.22, "band_gap_eV": 0.17, "gap_is_direct": false, "least_direct_gap_eV": 0.26, "density_g_per_cm3": 5.37, "volume_Å3_per_atom": 22.82, "magnetic_order": "antiferromagnetic", "kind_of_order_is_decided_in_this_method": true, "net_moment_μB_per_formula_unit": 0.0, "formation_energy_with_spin_orbit_eV_per_atom": -1.756, "band_gap_with_spin_orbit_eV": 0.0, "dimensions_of_bonding": 3, "is_polar": false, "nearest_neighbours_Å": {"Sb–O": 2.09, "Sr–O": 2.5, "Sr–Te": 3.56}, "neighbours": {"Sr": "4 O at 2.50 Å and 4 Te (2 at 3.56 and 2 at 3.64 Å) [distorted SrO₄Te₄ square antiprism]", "Sb": "4 O at 2.09 Å [SbO₄, all to one side, with angles of 75, 81 and 125°]", "O": "2 Sb at 2.09 Å (105° apart) and 2 Sr at 2.50 Å", "Te": "4 Sr (2 at 3.56 and 2 at 3.64 Å)"}, "shortest_distances_of_other_pairs_Å": {"Sb–Sb": 3.31, "Sr–Sb": 3.69, "Sr–Sr": 3.97}, "lowest_mixture_of_other_formulas": [{"formula": "Sr2Sb2O7", "space_group": "Imma", "share_of_atoms": 0.55, "formation_energy_eV_per_atom": -2.335, "structure_is_from": "the Materials Project"}, {"formula": "Sb2Te3", "space_group": "R-3m", "share_of_atoms": 0.2, "formation_energy_eV_per_atom": -0.126, "structure_is_from": "the Materials Project"}, {"formula": "SrTe", "space_group": "Fm-3m", "share_of_atoms": 0.16, "formation_energy_eV_per_atom": -2.041, "structure_is_from": "the Materials Project"}, {"formula": "Sr2Sb2O5", "space_group": "Pnma", "share_of_atoms": 0.09, "formation_energy_eV_per_atom": -2.311, "structure_is_by_analogy": true}], "energy_above_that_mixture_meV_per_atom": 86}, "notes_on_the_results": {"notes": ["Through its 4 O and 4 Te, Sr shares edges with 6 Sr and 2 Sb, and corners with 4 Sr and 4 Sb. Through its 4 O, Sb shares edges with 2 Sr and 2 Sb, and corners with 4 Sr.", "The formation energy is relative to fcc Sr (ferromagnetic in r²SCAN, unlike the real metal; the moments lower that metal by about 8 meV per Sr atom), rhombohedral Sb, O₂ molecules and trigonal Te.", "In its magnetic order, a distortion strains the crystal by up to 0.2% and shifts atoms by up to 0.08 Å, which is averaged out in the structure that is given.", "With spin–orbit coupling it has no gap, as the valence and conduction bands overlap by at least 0.29 eV.", "The moments vanish in a run with spin–orbit coupling, so the magnetic order that is given may exist only without it."]}, "run_times": {"relaxation_and_ground_state": ["The learned potential PET-MAD, first guess at the structure, which DFT may not use (10 atoms): 15 s on 4 vCPUs (AMD EPYC).", "r²SCAN single point, 10 runs (10 atoms): from 12 s (160 k-points, light settings) to 33 s (160 k-points, spin-polarised, light settings) on 4 vCPUs (AMD EPYC), summing to 2.9 min.", "r²SCAN single point, 12 runs: from 8 s (10 atoms, 480 k-points) to 35 s (20 atoms, 240 k-points, spin-polarised) on 16 vCPUs (AMD EPYC), summing to 3.8 min.", "r²SCAN relaxation, 5 runs: from 13 s (10 atoms, 200 k-points, 6 steps) to 35 s (20 atoms, 48 k-points, spin-polarised, 7 steps) on 16 vCPUs (AMD EPYC), summing to 1.7 min.", "r²SCAN relaxation (20 atoms, 48 k-points, spin-polarised, 6 steps): 4.7 min on 16 vCPUs (AMD EPYC).", "r²SCAN single point, 4 runs (20 atoms, spin-polarised): from 2.2 min (96 k-points) to 5.2 min (240 k-points) on 16 vCPUs (AMD EPYC), summing to 13 min.", "r²SCAN single point with band energies, 5 runs (20 atoms, spin-polarised): from 16 s (30 k-points, bands at 13 k-points) to 84 s (240 k-points, bands at 89 k-points) on 16 vCPUs (AMD EPYC), summing to 4.8 min.", "r²SCAN+SOC single point with band energies, 2 runs (20 atoms, 30 k-points, bands at 13 k-points): 58 to 93 s each on 16 vCPUs (AMD EPYC).", "r²SCAN+SOC single point with band energies (20 atoms, 30 k-points, bands at 13 k-points): 6.9 min on 16 vCPUs (AMD EPYC).", "Together these used 10 vCPU-hours."]}}